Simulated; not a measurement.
{"formula": "AlN", "space_group": "P6_3mc", "property": "point defect", "of": {"defect": "S on N's site", "site": ["N", "2a", 0, 0, 0.3105]}, "method": {"name": "HSE06 supercell at one k-point, with the atoms held where r²SCAN left them after a search in PBEsol, and corrected for its size", "program": "VASP 6.6.1, with our DFT code for the band gap and the permittivities, and pydefect 0.10.1 for the correction", "known_error": "Twenty donors' levels were 0.13 eV from measured ones on average, but the eight deeper than 0.1 eV were 0.3 off and the worst 1.2."}, "notes": ["Charges from +1 to −1 were calculated, in a supercell of 96 atoms whose images lie 10.0 Å apart. There, at one mean-value k-point, away from Γ, VASP relaxed eleven defect structures with PBEsol, and then, with r²SCAN, the best at each charge that the defect held. A relaxation stops, often at its first step in the second functional, once it is predicted to gain under 4 meV more in the first or 8 meV in the second, and that gain is counted. One that runs out of steps may have up to 50 meV left. The size correction (after Kumagai and Oba) uses a static permittivity of 7.9 to 8.5 by axis. Of two sites it is on the one that is lowest at a charge of +1, by 0.12 eV in PBEsol. Its other charges were started only there, and on another site its levels may differ.", "Only the nearest neighbours are listed, so longer bonds may be left out.", "The remaining notes are on the crystal's structure and ground state.", "A crystal with this formula and space group has been made, but this one began from another, predicted structure, and needn't have the same arrangement of atoms.", "The gap in r²SCAN is typically 20 to 30% too narrow, by our tests."], "caution": "Some of these results are doubtful; see the notes after them.", "values": {"host_band_gap_eV": 5.31, "stable_charges": [1, 0], "transition_levels": [{"charges": "+1/0", "above_valence_band_eV": null, "below_conduction_band_eV": null}]}, "structure": {"cell": {"a": 3.097, "c": 10.034}, "sites": [["Al", "2a", 0, 0, 0], ["Al", "2b", "1/3", "2/3", 0.2489], ["N", "2a", 0, 0, 0.3105], ["N", "2b", "1/3", "2/3", 0.0605]], "relaxed_in": "r²SCAN", "starting_structure": "a calculated one from the Open Quantum Materials Database"}, "ground_state": {"method": "r²SCAN", "program": "our DFT code", "energy_above_hull_meV_per_atom": 13, "magnetic_order": "none"}, "notes_on_the_results": {"notes": ["VASP then ran HSE06 on three of the defect's structures and on the perfect cell, with the atoms held. Those are the states that were stable in r²SCAN or might become so, and the hybrid hasn't tested any other charge. The valence-band top is the perfect cell's highest level, moved by r²SCAN's step from its k-point to the true top, and the gap of 5.3 eV is HSE06's by our DFT code.", "A carrier is widely spread in the hybrid. In so small a cell its exchange with itself and the size correction then make its level too deep, so that isn't settled.", "As the Fermi level rises through the gap, the defect's charge goes from +1 to 0. (+1/0) isn't settled, and came out 5.14 eV above the valence-band top and 0.17 eV below the conduction-band bottom. No negative state was found to be stable in the gap (though the crossing (0/−1) lies only 0.33 eV inside the conduction band).", "Counting from the valence-band top, the study from r²SCAN's energies, in the same gap, has (+1/0) not settled.", "At a charge of +1, it has 4 Al at 2.21 to 2.24 Å, where N had 4 Al at 1.89 Å. At a charge of 0, with one unpaired electron, it has 4 Al at 2.23 Å, where N had 4 Al at 1.89 Å.", "At a charge of 0 a carrier has a wide orbital, which in so small a cell gains up to 0.13 eV too much by exchange with itself, so it may be bound that much less. At a charge of 0 the structure wasn't relaxed in the hybrid, and may spread the electron too far in so polar a crystal, so its level may be deeper.", "At a charge of −1 the extra electrons spread widely from each of the search's usual starting structures that settled in PBEsol, whose conduction band lies too low. So four distorted starting structures were relaxed again at a k-point where that band lies 0.82 eV higher. The lowest structure that kept those electrons localised wasn't the best at that charge back at the usual k-point. A DX centre isn't ruled out.", "HSE06 often makes so wide a gap too narrow, by a few tenths of an eV or, in the widest, by over 2 eV, so levels may lie further from one edge or both than is given, and one just inside the true gap may be missed.", "The remaining notes are on the crystal's structure and ground state.", "The crystal lies 13 meV per atom above another structure of this formula, a measured one (COD 9008860) in space group P6_3mc too but with its atoms arranged differently."]}, "run_times": {"this_property": ["Our DFT code, r²SCAN single point (8 atoms, 192 k-points): 7 s on 4 vCPUs (AMD EPYC).", "Our DFT code, HSE06 single point (8 atoms, 72 k-points): 8 s on 16 vCPUs (AMD EPYC).", "Our DFT code, r²SCAN single point with band energies (8 atoms, 300 k-points, bands at 4 k-points): 7 s on 4 vCPUs (AMD EPYC).", "Our DFT code, r²SCAN DFPT Γ-point phonons, permittivity and Born charges with their ground state (8 atoms, 192 k-points, further k-points of its own for the field's response): 11 s on 16 vCPUs (AMD EPYC).", "pydefect, finite-size charge corrections, 17 runs: 2 to 4 s each on 4 vCPUs (AMD EPYC), summing to 39 s.", "Its runs, timed or not, include those on the perfect crystal, and the semilocal search for the defect's structures."]}}